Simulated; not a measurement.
{"formula": "YScIr", "space_group": "P-62m", "property": "electric field gradients and quadrupole couplings", "method": {"name": "r²SCAN", "program": "dft", "known_error": "These runs use's own PAW data, which differ from the ground state's."}, "notes": ["The gradients are for atoms at rest. Vzz is the tensor's principal value of largest size. A coupling is the size of eQVzz/h, for the isotope's tabulated quadrupole moment Q (Stone, IAEA, INDC(NDS)-0833, 2021). A site's number counts its element's sites in the structure's order.", "Spin–orbit coupling is left out, which can move the gradients at and beside Ir. In our tests it moved some heavy elements' by next to nothing, and Bi's in Bi₂Se₃ by over half."], "caution": "Some of these results are doubtful; see the notes after them.", "values": {"sites": {"Y": {"Vzz_1e21_V_per_m2": 2.81, "asymmetry": 0.76}, "Sc": {"Vzz_1e21_V_per_m2": -1.59, "asymmetry": 0.45, "isotope": "45Sc", "quadrupole_coupling_size_MHz": 8.45, "highest_NQR_line_MHz": 1.77}, "Ir1": {"Vzz_1e21_V_per_m2": -14.8, "asymmetry": 0.0, "Vzz_axis": "along c", "isotope": "191Ir", "quadrupole_coupling_size_MHz": 292, "highest_NQR_line_MHz": 146}, "Ir2": {"Vzz_1e21_V_per_m2": -14.0, "asymmetry": 0.0, "Vzz_axis": "along c", "isotope": "191Ir", "quadrupole_coupling_size_MHz": 276, "highest_NQR_line_MHz": 138}}}, "structure": {"cell": {"a": 7.12, "c": 4.46}, "sites": [["Y", "3f", 0.4142, 0, 0], ["Sc", "3g", 0.7468, 0, 0.5], ["Ir", "1a", 0, 0, 0], ["Ir", "2d", "1/3", "2/3", 0.5]], "relaxed_in": "r²SCAN", "starting_structure": "a calculated one from the Alexandria database"}, "ground_state": {"method": "r²SCAN", "program": "dft", "energy_above_hull_meV_per_atom": 37, "magnetic_order": "none"}, "notes_on_the_results": {"notes": ["By Löwdin's projections in the DFT code, Ir1's d orbitals hold 8.13 electrons, and dxy + dx²−y² − (dxz + dyz)/2 − dz² is +0.04, with z along the axis of Vzz; Ir2's d orbitals hold 8.21 electrons, and dxy + dx²−y² − (dxz + dyz)/2 − dz² is +0.03, with z along the axis of Vzz. These counts move charge from anions to cations, so they compare only between sites with like neighbours, and to about 0.03 electron. A positive imbalance makes Vzz more positive, but uneven p orbitals, which aren't counted, often outweigh it.", "The gradient at Ir1 and Ir2 is less sure than the known error says.", "At Y and Sc, a coarser mesh of k-points may change the gradient by up to a quarter, or by 0.04 × 10²¹ V/m² where it is small.", "The remaining notes are on the crystal's structure and ground state.", "The crystal lies 37 meV per atom above another structure of this formula, one built by analogy with a form of CeIrAl, in space group Pnma."]}, "run_times": {"this_property": ["r²SCAN single point with electric field gradients (9 atoms, 2,592 k-points): 2.6 min on 4 vCPUs (Intel Xeon).", "r²SCAN single point with electric field gradients on a coarser k-mesh as a check (9 atoms, 1,134 k-points): 78 s on 4 vCPUs (Intel Xeon).", "r²SCAN single point (9 atoms, 539 k-points): 21 s on 4 vCPUs (AMD EPYC).", "Together these used 17 vCPU-minutes."]}}